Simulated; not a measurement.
{"formula": "NaAg2SeCl8", "space_group": "P2/m", "property": "magnetic ground state among collinear orders", "method": {"name": "r²SCAN+rVV10", "program": "dft", "known_error": "On insulators without a U in our tests, it told rightly whether a magnet has a net moment or is an antiferromagnet in 124 of 135, missed measured ordered moments by 0.4 μB on average, and gave an order to 9 of 22 that really have none. Its competing phases and elements may have used any of our builds. Put on one zero, their energies agreed within 0.13 meV per atom in nine of ten, but about one magnetic run in fifty ended in another state."}, "notes": ["The moments are spins alone, and a site's is that within a sphere whose radius is about 0.4 of its atom's shortest bond.", "A label such as Cl2 counts that element's sites, in the structure's order."], "caution": "Some of these results are doubtful; see the notes after them.", "values": {"magnetic_order": "antiferromagnetic", "kind_of_order_is_decided_in_this_method": true, "net_moment_μB_per_formula_unit": 0.0, "site_moments_μB": {"Ag": [0.2, -0.2], "Cl2": [0.09, -0.09]}, "list_of_orders": [{"order": "the ground state's order (spins opposed in all of the Ag–Ag pairs at 3.76 Å, all at 5.97 Å and none at 6.32 Å)", "energy_meV_per_magnetic_atom": -1.4}, {"order": "spins opposed in all of the Ag–Ag pairs at 3.76 Å, all at 5.97 Å and all at 6.32 Å", "energy_meV_per_magnetic_atom": -1.1}, {"order": "spins opposed in none of the Ag–Ag pairs at 3.76 Å, all at 5.97 Å and none at 6.32 Å", "energy_meV_per_magnetic_atom": -1.1}, {"order": "spins opposed in none of the Ag–Ag pairs at 3.76 Å, none at 5.97 Å and all at 6.32 Å", "energy_meV_per_magnetic_atom": -0.3}, {"order": "parallel spins", "energy_meV_per_magnetic_atom": 0}]}, "structure": {"cell": {"a": 5.971, "b": 7.687, "c": 6.324, "beta": 94.41}, "sites": [["Na", "1a", 0, 0, 0], ["Ag", "2l", 0.5, 0.2444, 0.5], ["Se", "1b", 0, 0.5, 0], ["Cl", "2m", 0.2517, 0, 0.3656], ["Cl", "2n", 0.2633, 0.5, 0.3358], ["Cl", "4o", 0.2258, 0.2802, 0.8509]], "relaxed_in": "r²SCAN+rVV10", "starting_structure": "a calculated one from the Alexandria database"}, "ground_state": {"method": "r²SCAN+rVV10", "program": "dft", "energy_above_hull_meV_per_atom": 64}, "notes_on_the_results": {"notes": ["By their coarse meshes of k-points, the list's energies can be several meV off.", "The crystal's strongest bonds, judged by their lengths, formed layers before its relaxation, and now form a three-dimensional network.", "Spins are opposed in all of the Ag–Ag pairs at 3.76 Å and in none at 3.93 Å. The spins form (110) layers 2.4 Å apart, two up and two down.", "This is the lowest state found from 22 collinear starts. The list's distances and energies, per Ag, are from rougher runs with fewer k-points, on the structure relaxed from parallel spins. With the full k-points, and relaxed only where that promised a gain, this state lies 1.4 meV per Ag below parallel spins. Relaxing this order promised next to no gain, so its structure is the one to which the parallel start relaxed. The list leaves out further states, from −0.2 up.", "In r²SCAN+rVV10, a gap as narrow as this crystal's is often half the real one, or less."]}}